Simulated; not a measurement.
{"formula": "BaLuCo4O7", "space_group": "Pna2_1", "property": "electric field gradients and quadrupole couplings", "method": {"name": "r²SCAN+U (U = 2.3 eV on Co)", "program": "dft", "known_error": "In our tests on 74 crystals, none a known magnet or with a U, 83 quadrupole couplings lay typically 10% from the measured ones, but small ones can be far off, and in four salts with nearly degenerate d orbitals Fe's Mössbauer splittings were mostly 1.6 to 3 times too large."}, "notes": ["The gradients are for atoms at rest. Vzz is the tensor's principal value of largest size. A coupling is the size of eQVzz/h, for the isotope's tabulated quadrupole moment Q (Stone, IAEA, INDC(NDS)-0833, 2021). A site's number counts its element's sites in the structure's order.", "Spin–orbit coupling is left out, which can move the gradients at and beside Lu. In our tests it moved some heavy elements' by next to nothing, and Bi's in Bi₂Se₃ by over half.", "The gradients are those of the magnetic state, whose order, uneven filling of the orbitals or slight distortion can give a site a gradient or an asymmetry that the structure's symmetry forbids. Where it makes a site's atoms differ, the largest is given. An NQR line leaves out the hyperfine field of that order, which would split it.", "The remaining notes are on the crystal's structure and ground state.", "In our tests on oxides, the gap in r²SCAN with a U missed measured ones by 0.5 eV on average, and was about as often too wide as too narrow.", "r²SCAN+U can choose the wrong magnetic order, or give one to a crystal that really has none."], "caution": "Some of these results are doubtful; see the notes after them.", "structure": {"cell": {"a": 10.923, "b": 6.227, "c": 10.219}, "sites": [["Ba", "4a", 0.1657, 0.005, 0], ["Lu", "4a", 0.1725, 0.9959, 0.3751], ["Co", "4a", -0.0013, 0.5027, 0.9366], ["Co", "4a", 0.0824, 0.2366, 0.6817], ["Co", "4a", 0.0876, 0.7538, 0.6853], ["Co", "4a", 0.1715, 0.5016, 0.1854], ["O", "4a", 0.0017, 0.4892, 0.7422], ["O", "4a", 0.0092, 0.9934, 0.2393], ["O", "4a", 0.0664, 0.2198, 0.4979], ["O", "4a", 0.1069, 0.7261, 0.4967], ["O", "4a", 0.1648, 0.4572, 0.9976], ["O", "4a", 0.2425, 0.7779, 0.7817], ["O", "4a", 0.2455, 0.2788, 0.7209]], "relaxed_in": "r²SCAN+U (U = 2.3 eV on Co)", "starting_structure": "a calculated one from the Materials Project"}, "values": {"sites": {"Ba": {"Vzz_1e21_V_per_m2": 6.05, "asymmetry": 0.74, "isotope": "137Ba", "quadrupole_coupling_size_MHz": 34.5, "highest_NQR_line_MHz": 18.8}, "Lu": {"Vzz_1e21_V_per_m2": 7.64, "asymmetry": 0.99, "isotope": "175Lu", "quadrupole_coupling_size_MHz": 645, "highest_NQR_line_MHz": 124}, "Co1": {"Vzz_1e21_V_per_m2": 0.96, "asymmetry": 0.76, "Vzz_axis": "at 41° to its shortest bond (to O)", "isotope": "59Co", "quadrupole_coupling_size_MHz": 9.71, "highest_NQR_line_MHz": 1.95}, "Co2": {"Vzz_1e21_V_per_m2": -13.0, "asymmetry": 0.6, "Vzz_axis": "at 62° to its shortest bond (to O)", "isotope": "59Co", "quadrupole_coupling_size_MHz": 132, "highest_NQR_line_MHz": 27.1}, "Co3": {"Vzz_1e21_V_per_m2": -2.38, "asymmetry": 0.38, "Vzz_axis": "at 59° to its shortest bond (to O)", "isotope": "59Co", "quadrupole_coupling_size_MHz": 24.2, "highest_NQR_line_MHz": 5.11}, "Co4": {"Vzz_1e21_V_per_m2": 1.98, "asymmetry": 0.68, "Vzz_axis": "at 60° to its shortest bond (to O)", "isotope": "59Co", "quadrupole_coupling_size_MHz": 20.1, "highest_NQR_line_MHz": 4.09}, "O1": {"Vzz_1e21_V_per_m2": -2.33, "asymmetry": 0.4, "isotope": "17O", "quadrupole_coupling_size_MHz": 1.44, "highest_NQR_line_MHz": 0.42}, "O2": {"Vzz_1e21_V_per_m2": -2.89, "asymmetry": 0.98, "isotope": "17O", "quadrupole_coupling_size_MHz": 1.79, "highest_NQR_line_MHz": 0.476}, "O3": {"Vzz_1e21_V_per_m2": 2.83, "asymmetry": 0.28, "isotope": "17O", "quadrupole_coupling_size_MHz": 1.75, "highest_NQR_line_MHz": 0.518}, "O4": {"Vzz_1e21_V_per_m2": 3.1, "asymmetry": 0.55, "isotope": "17O", "quadrupole_coupling_size_MHz": 1.92, "highest_NQR_line_MHz": 0.547}, "O5": {"Vzz_1e21_V_per_m2": 2.99, "asymmetry": 0.6, "isotope": "17O", "quadrupole_coupling_size_MHz": 1.85, "highest_NQR_line_MHz": 0.524}, "O6": {"Vzz_1e21_V_per_m2": -2.99, "asymmetry": 0.72, "isotope": "17O", "quadrupole_coupling_size_MHz": 1.85, "highest_NQR_line_MHz": 0.514}, "O7": {"Vzz_1e21_V_per_m2": -3.18, "asymmetry": 0.92, "isotope": "17O", "quadrupole_coupling_size_MHz": 1.97, "highest_NQR_line_MHz": 0.527}}}, "ground_state": {"method": "r²SCAN+U", "program": "dft", "energy_above_hull_meV_per_atom": 0, "magnetic_order": "ferrimagnetic"}, "notes_on_the_results": {"notes": ["By Löwdin's projections, Co2's d orbitals hold 7.01 electrons, and dxy + dx²−y² − (dxz + dyz)/2 − dz² is −0.53, with z along the axis of Vzz; Co3's d orbitals hold 7.27 electrons, and dxy + dx²−y² − (dxz + dyz)/2 − dz² is −0.04, with z along the axis of Vzz; Co4's d orbitals hold 7.27 electrons, and dxy + dx²−y² − (dxz + dyz)/2 − dz² is +0.02, with z along the axis of Vzz. These counts move charge from anions to cations, so they compare only between sites with like neighbours, and to about 0.03 electron. A positive imbalance makes Vzz more positive, but uneven p orbitals, which aren't counted, often outweigh it.", "Where the asymmetry is near 1, Vzz's sign and axis say little.", "The remaining notes are on the crystal's structure and ground state.", "The electrons with a U may settle in several states, and this is the lowest that a search found in this cell."]}, "run_times": {"this_property": ["r²SCAN+U single point with electric field gradients (52 atoms, 60 k-points, spin-polarised): 11 min on 16 vCPUs (Intel Xeon).", "r²SCAN+U single point (52 atoms, 60 k-points, spin-polarised): 15 min on 16 vCPUs (Intel Xeon).", "Together these used 6.8 vCPU-hours."]}}